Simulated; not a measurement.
{"title": "W dissolved in RhAl", "series": ["Guests in RhAl, on the Al site", "Guests in RhAl, on the Rh site", "W in intermetallic compounds, on a host atom's site"], "method": "Plane-wave PAW DFT in our DFT code, in a neutral periodic cell of the ideal crystal, of fixed size, at 0 K, with no zero-point energy or spin–orbit coupling. The learned potential PET-OMat-S 1.0 proposed starting structures, and gives none of the values. r²SCAN relaxed them with quicker settings: a 2×2×2 k-mesh, a smearing of 0.2 eV, coarser grids, larger cores for a host's late metals, and plane waves that fade out around 390 eV. r²SCAN's energies are single points at those structures, on a 8×8×8 mesh (interpolated from a coarser one) with that cutoff at 450 eV and a search for lower electronic and magnetic states, and are extrapolated from a smearing of 0.1 eV to none. PBEsol, RPBE and optB86b-vdW gave single points on the coarse mesh, with spin only where r²SCAN has moments and with those structures stretched to each one's own lattice, and take r²SCAN's correction for the mesh.", "definitions": "A solution energy is that of putting one guest atom in the crystal, and is positive where that costs energy. The guest comes from body-centred cubic W. A removed host atom goes to a reservoir at either of two limits. Each is where the host meets that pure element (face-centred cubic Rh; face-centred cubic Al) or, if that comes first, where the other element's vacancies cost nothing. Each method has its own limits, which are named as in r²SCAN. These are outer bounds, which ignore antisites, the host's other compounds and any that the guest would form. A relaxation volume is by how much the defect would swell a free crystal, from the cell's pressure. The strain energy is roughly what that swelling would take off the solution energy, and hasn't been taken off. A route's highest saddle includes the making of any vacancy, and so is its activation energy in equilibrium, along its easiest direction. Routes and sites that aren't listed aren't compared, and may be lower.", "known_errors": "These solution energies haven't been checked against measurements. In compounds, activation energies were on average 51% off the measured ones, and 9 of 10 were too high. That misses our mark for the values. In tests, a final mesh 1.6 times as dense moved 9 solution energies by 0.03 eV on average (0.9% of their size, and 0.06 eV at most). Cells of twice the size moved 15 solution energies by 0.05 eV on average (1.4% of their size, and 0.19 eV at most). VASP in our DFT code's place moved 9 solution energies by 0.01 eV on average (0.3% of their size, and 0.03 eV at most).", "host": {"name": "RhAl", "structure": "CsCl type", "space_group": "Pm-3m (221)", "r²SCAN lattice constants, Å": [2.979, 2.979, 2.979], "r²SCAN bulk modulus, GPa": 213, "supercell": "108 sites, at least 12.64 Å from their images", "formation energy, eV per atom": {"r²SCAN": -1.16, "PBEsol": -1.09, "RPBE": -1.06, "optB86b-vdW": -1.07}, "r²SCAN mean Bader charges, e": {"Rh": -2.15, "Al": 2.15}, "r²SCAN chemical potentials, in eV from the pure elements'": {"Rh-rich (where Al vacancies cost nothing)": {"Rh": -0.2, "Al": -2.13}, "Al-rich (where Rh vacancies cost nothing)": {"Rh": -1.98, "Al": -0.34}}}, "sites": {"on the Rh site": {"solution energy, eV": {"against pure Rh": {"r²SCAN": 3.18, "PBEsol": 3.04, "RPBE": 2.94, "optB86b-vdW": 2.92}, "Rh-rich (where Al vacancies cost nothing)": {"r²SCAN": 2.97, "PBEsol": 3.04, "RPBE": 2.7, "optB86b-vdW": 2.8}, "Al-rich (where Rh vacancies cost nothing)": {"r²SCAN": 1.19, "PBEsol": 1.1, "RPBE": 1.11, "optB86b-vdW": 1.07}}, "agreement": "r²SCAN, PBEsol, RPBE and optB86b-vdW put its value against pure Rh from 2.92 to 3.18 eV, a spread of 8% of r²SCAN's value.", "in r²SCAN": {"guest's nearest atoms' distances, Å": {"Al": [2.58, 2.58, 2.58, 2.58, 2.58, 2.58, 2.58, 2.58], "Rh": [3.03, 3.03, 3.04, 3.04, 3.04, 3.04]}, "guest's Bader charge, e": -2.68, "guest's Bader volume, Å³": 25.5, "guest's moment, μB": 0.0, "relaxation volume, Å³": 3.9, "those distances in the perfect crystal, Å": {"Al": [2.58, 2.58, 2.58, 2.58, 2.58, 2.58, 2.58, 2.58], "Rh": [2.98, 2.98, 2.98, 2.98, 2.98, 2.98]}, "guest's distance from the site, Å": 0.0, "largest move of a host atom, Å": 0.06, "strain energy of the fixed cell, eV": 0.01, "atoms around the guest (x y z from it, Å)": "Al -1.49 -1.49 -1.49; Al -1.49 -1.49 1.49; Al 1.49 -1.49 -1.49; Al -1.49 1.49 1.48; Al -1.49 1.49 -1.49; Al 1.49 -1.49 1.49; Al 1.49 1.49 1.48; Al 1.49 1.49 -1.49; Rh 0.00 0.00 3.03; Rh 0.00 0.00 -3.03; Rh 0.00 -3.04 0.00; Rh -3.04 0.00 0.00; Rh 3.04 0.00 0.00; Rh 0.00 3.04 0.00"}}, "on the Al site": {"solution energy, eV": {"against pure Al": {"r²SCAN": 3.97, "PBEsol": 3.76, "RPBE": 3.58, "optB86b-vdW": 3.72}, "Rh-rich (where Al vacancies cost nothing)": {"r²SCAN": 1.85, "PBEsol": 1.59, "RPBE": 1.69, "optB86b-vdW": 1.7}, "Al-rich (where Rh vacancies cost nothing)": {"r²SCAN": 3.63, "PBEsol": 3.52, "RPBE": 3.27, "optB86b-vdW": 3.43}}, "agreement": "r²SCAN, PBEsol, RPBE and optB86b-vdW put its value against pure Al from 3.58 to 3.97 eV, a spread of 10% of r²SCAN's value.", "in r²SCAN": {"guest's nearest atoms' distances, Å": {"Rh": [2.59, 2.59, 2.59, 2.59, 2.59, 2.59, 2.59, 2.59], "Al": [3.0, 3.0, 3.01, 3.01, 3.01, 3.01]}, "guest's Bader charge, e": 0.98, "guest's Bader volume, Å³": 13.2, "guest's moment, μB": 0.0, "relaxation volume, Å³": 6.7, "those distances in the perfect crystal, Å": {"Rh": [2.58, 2.58, 2.58, 2.58, 2.58, 2.58, 2.58, 2.58], "Al": [2.98, 2.98, 2.98, 2.98, 2.98, 2.98]}, "guest's distance from the site, Å": 0.0, "largest move of a host atom, Å": 0.03, "strain energy of the fixed cell, eV": 0.02, "atoms around the guest (x y z from it, Å)": "Rh -1.50 -1.50 -1.49; Rh -1.50 1.50 1.49; Rh -1.50 -1.50 1.49; Rh 1.50 -1.50 1.49; Rh -1.50 1.50 -1.49; Rh 1.50 1.50 -1.49; Rh 1.50 -1.50 -1.49; Rh 1.50 1.50 1.49; Al 0.00 0.00 -3.00; Al 0.00 0.00 3.00; Al -3.01 0.00 0.00; Al 0.00 -3.01 0.00; Al 0.00 3.01 0.00; Al 3.01 0.00 0.00"}}}, "compared": {"Rh-rich (where Al vacancies cost nothing)": {"lowest of these sites": {"r²SCAN": "Al site", "PBEsol": "Al site", "RPBE": "Al site", "optB86b-vdW": "Al site"}, "each route's highest saddle over the guest on its lowest site, or in a pair with a vacancy where that lies lower, eV": {"by Rh vacancies": {"r²SCAN": 7.03, "PBEsol": 7.35, "RPBE": 6.32, "optB86b-vdW": 6.71}, "by Al vacancies": {"r²SCAN": 3.56, "PBEsol": 3.58, "RPBE": 3.23, "optB86b-vdW": 3.37}}, "such a pair's depth under the lowest site, with its vacancy paid for and with no clusters, eV": {"on Al sites": {"r²SCAN": 0.33, "PBEsol": 0.26, "RPBE": 0.23, "optB86b-vdW": 0.26}}, "lowest of these routes": {"r²SCAN": "by Al vacancies", "PBEsol": "by Al vacancies", "RPBE": "by Al vacancies", "optB86b-vdW": "by Al vacancies"}}, "Al-rich (where Rh vacancies cost nothing)": {"lowest of these sites": {"r²SCAN": "Rh site", "PBEsol": "Rh site", "RPBE": "Rh site", "optB86b-vdW": "Rh site"}, "each route's highest saddle over the guest on its lowest site, eV": {"by Rh vacancies": {"r²SCAN": 3.79, "PBEsol": 3.71, "RPBE": 3.49, "optB86b-vdW": 3.62}, "by Al vacancies": {"r²SCAN": 7.45, "PBEsol": 7.67, "RPBE": 6.74, "optB86b-vdW": 7.2}}, "lowest of these routes": {"r²SCAN": "by Rh vacancies", "PBEsol": "by Rh vacancies", "RPBE": "by Rh vacancies", "optB86b-vdW": "by Rh vacancies"}}}, "run_times": ["r²SCAN relaxation of the perfect supercell, in our DFT code (108 atoms): 87 s on 16 vCPUs (AMD EPYC).", "r²SCAN single points at the full cutoff, on the fine mesh with a search for lower electronic states, and on the coarse mesh, in our DFT code, 3 runs (108 atoms): 43 to 51 s each on one H100.", "single points in PBEsol, RPBE, optB86b-vdW, in our DFT code, 3 runs (108 atoms): 11 to 12 s each on one H100.", "relaxations of a reference crystal or molecule in each functional, in our DFT code, 8 runs (1 to 2 atoms): 5 to 16 s each on 8 vCPUs (AMD EPYC).", "a search for single sites' forms with the learned potential PET-OMat-S 1.0, which only proposes structures, 2 runs (108 atoms): 29 to 32 s each on 4 vCPUs (Intel Xeon).", "r²SCAN relaxations of one site, in our DFT code, 2 runs (108 atoms): 101 to 107 s each on 8 vCPUs (AMD EPYC 9755)."]}